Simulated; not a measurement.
{"material": "amorphous Ta₀.₉Al₀.₁O₂.₀₆N₀.₂₃ on 4H-SiC", "family": "amorphous insulators on GaN and silicon carbide", "design": {"channel": "4H-SiC", "host": "Ta", "guest": "Al", "share": 0.1, "nitrogen": 0.1}, "what": "one cell of amorphous Ta₀.₉Al₀.₁O₂.₀₆N₀.₂₃", "formula": "Al3Ta28N7O64", "method": "Quenched from the melt with the learned potential PET-MAD, which also gave the vibrations, and relaxed with its cell in r²SCAN (our DFT code). The gap with vibrations is from one snapshot, so its difference from the gap at rest is noisy. A gap is at Γ. It passes over one filled level for every 20 anions, and up to as many empty ones that are spread over fewer than ten atoms. The optical permittivity is from r²SCAN in VASP.", "check_against_measurements": {"summary": "Barriers for holes were compared with 18 photoemission values from three groups, mostly of simple oxides on GaN. A change of insulator within one group's values was 0.63 eV off, against 1.03 eV for predicting no change, but among the metal oxides alone it was hardly better than predicting no change. Barriers for electrons failed the same check (1.6 eV off, no better than no change), and oxynitrides, the interface's own dipole and the other properties are unchecked.", "properties": {"barrier for holes": {"bar": "missed, with an error in a change of 0.63 eV, where 0.5 was allowed and predicting no change gives 1.03", "least_change_taken_as_resolved": "0.65 eV"}}, "failed": {"barrier for electrons": "an error in a change of 1.63 eV, against a bar of 0.50 and 1.60 for predicting no change"}}, "known_limit": "Against 12 measured cases on GaN and SiC, ten of this method's conduction edges were within about 0.8 eV, as often high as low. MgO's was about 3 eV too low, and that of an oxide of Al and Ti 1.5 eV too high. So a change in the barrier for electrons between insulators was no better than predicting none.", "caveats": ["By our own rule, a cell is partly crystallised if its cations' strongest Bragg peak is over half a perfect crystal's. Glassy ones have 0.15 to 0.4 of it, and some lie between.", "The hybrid's gaps of these glasses can miss those of real films by about 2 eV either way. Silica's is 9.9 eV against a measured 8.9 (Afanas'ev and Stesmans, 2000), and MgO's barriers on GaN are 2.3 eV for holes and 0.1 for electrons, against a measured 1.2 and 2.8 (Supardan and colleagues, 2019)."], "quench_ps": 13.8, "partly_crystallised": false, "density_g_cm3": 6.737, "optical_permittivity_zz": 3.938, "gap_ev": {"r2scan": 3.664, "hse06": 4.622, "dielectric_dependent_pbe0": 5.416, "dielectric_dependent_pbe0_with_vibrations": 5.145}, "cations": {"Al": {"anions_around": 4.333, "median_bond_angstrom": 1.768}, "Ta": {"anions_around": 5.5, "median_bond_angstrom": 1.97}}, "largest_force_left_ev_angstrom": 0.025, "structure_from_learned_potential": {"lattice_angstrom": [[11.624, 0.0, 0.0], [0.0, 11.624, 0.0], [0.0, 0.0, 11.624]], "sites_fractional": [["O", 0.145, 0.5129, 0.1795], ["O", 0.8408, 0.893, 0.0684], ["O", 0.437, 0.4832, 0.0893], ["N", 0.7034, 0.6751, 0.6539], ["Ta", 0.5366, 0.9065, 0.7913], ["O", 0.2908, 0.1758, 0.3438], ["N", 0.047, 0.2299, 0.2393], ["O", 0.8457, 0.2041, 0.0812], ["O", 0.5551, 0.3454, 0.6951], ["Ta", 0.6961, 0.3544, 0.7893], ["Al", 0.872, 0.7468, 0.0467], ["Ta", 0.4056, 0.2924, 0.6427], ["O", 0.3294, 0.3013, 0.8046], ["O", 0.4871, 0.1531, 0.5997], ["Ta", 0.6719, 0.687, 0.8344], ["O", 0.4258, 0.2044, 0.9995], ["O", 0.1194, 0.8539, 0.8168], ["Ta", 0.6101, 0.6121, 0.5321], ["O", 0.5315, 0.0721, 0.821], ["O", 0.5501, 0.9016, 0.6197], ["O", 0.8541, 0.3951, 0.8561], ["O", 0.1042, 0.0367, 0.3526], ["O", 0.2792, 0.6458, 0.0632], ["O", 0.2857, 0.3248, 0.1284], ["Ta", 0.2576, 0.4744, 0.7975], ["O", 0.7097, 0.1986, 0.8183], ["Ta", 0.3733, 0.2026, 0.2122], ["Ta", 0.0283, 0.6274, 0.4632], ["O", 0.3034, 0.4458, 0.6427], ["O", 0.0118, 0.6857, 0.0678], ["O", 0.7883, 0.9404, 0.5354], ["O", 0.1799, 0.5449, 0.4602], ["N", 0.6091, 0.3498, 0.9403], ["O", 0.5332, 0.9041, 0.9636], ["Ta", 0.5473, 0.9428, 0.118], ["Ta", 0.2757, 0.8048, 0.0793], ["O", 0.598, 0.0146, 0.4089], ["Al", 0.494, 0.4569, 0.2319], ["Ta", 0.1239, 0.0435, 0.1881], ["Ta", 0.8114, 0.0405, 0.1238], ["O", 0.4143, 0.3595, 0.49], ["O", 0.4901, 0.3076, 0.2468], ["Ta", 0.0034, 0.5812, 0.1899], ["N", 0.3354, 0.9831, 0.4744], ["O", 0.9359, 0.4398, 0.1266], ["Ta", 0.8377, 0.4267, 0.4823], ["Ta", 0.9523, 0.4469, 0.7402], ["Ta", 0.2308, 0.9729, 0.794], ["Ta", 0.2657, 0.2477, 0.9656], ["O", 0.2809, 0.8862, 0.9468], ["O", 0.9257, 0.5189, 0.366], ["O", 0.3737, 0.9285, 0.744], ["O", 0.9286, 0.8175, 0.7251], ["O", 0.2388, 0.425, 0.9568], ["O", 0.8261, 0.6556, 0.167], ["O", 0.9707, 0.4975, 0.5731], ["O", 0.681, 0.9756, 0.2177], ["O", 0.7874, 0.8109, 0.3271], ["N", 0.8611, 0.058, 0.302], ["O", 0.4607, 0.0646, 0.1873], ["O", 0.8526, 0.2845, 0.4093], ["O", 0.2268, 0.1118, 0.8741], ["Ta", 0.2116, 0.0884, 0.497], ["Ta", 0.97, 0.1712, 0.3707], ["O", 0.107, 0.7174, 0.5882], ["Ta", 0.4849, 0.0116, 0.5237], ["O", 0.7016, 0.8584, 0.7739], ["O", 0.6499, 0.5233, 0.8048], ["O", 0.1005, 0.399, 0.7674], ["O", 0.6187, 0.7099, 0.4085], ["O", 0.9636, 0.6001, 0.783], ["O", 0.8181, 0.3734, 0.6468], ["O", 0.1625, 0.8857, 0.1678], ["O", 0.8962, 0.718, 0.5183], ["O", 0.0526, 0.1748, 0.5067], ["O", 0.4062, 0.8512, 0.1537], ["O", 0.3821, 0.5137, 0.3188], ["O", 0.1926, 0.6221, 0.7932], ["O", 0.5176, 0.7441, 0.8115], ["O", 0.6062, 0.6292, 0.9853], ["Ta", 0.7512, 0.957, 0.3737], ["Ta", 0.3372, 0.5024, 0.4722], ["O", 0.9938, 0.0453, 0.1014], ["O", 0.6163, 0.5425, 0.2379], ["O", 0.41, 0.5229, 0.8441], ["N", 0.6614, 0.0772, 0.0401], ["Ta", 0.5282, 0.4961, 0.9494], ["O", 0.6096, 0.7848, 0.1621], ["Ta", 0.6881, 0.6863, 0.2514], ["Ta", 0.5845, 0.1736, 0.9359], ["O", 0.2431, 0.1187, 0.1071], ["Al", 0.2734, 0.4905, 0.0962], ["N", 0.6887, 0.4836, 0.4741], ["O", 0.4446, 0.6013, 0.5437], ["O", 0.8062, 0.7083, 0.9187], ["O", 0.1731, 0.012, 0.6461], ["Ta", 0.0692, 0.7231, 0.7412], ["O", 0.0481, 0.688, 0.3166], ["O", 0.0939, 0.2613, 0.9897], ["Ta", 0.8065, 0.8073, 0.6276], ["Ta", 0.981, 0.287, 0.1004], ["O", 0.2732, 0.2084, 0.5847]]}, "structure_after_r2scan": {"lattice_angstrom": [[11.465, 0.315, 0.215], [0.315, 11.65, -0.193], [0.215, -0.193, 11.586]], "sites_fractional": [["O", 0.1543, 0.5235, 0.1903], ["O", 0.8471, 0.8897, 0.0746], ["O", 0.4348, 0.4824, 0.0937], ["N", 0.7122, 0.6699, 0.6667], ["Ta", 0.5176, 0.8914, 0.8048], ["O", 0.2866, 0.1883, 0.3412], ["N", 0.044, 0.2234, 0.2274], ["O", 0.8274, 0.2117, 0.0899], ["O", 0.5599, 0.3413, 0.6918], ["Ta", 0.7003, 0.3444, 0.7874], ["Al", 0.8697, 0.7407, 0.0584], ["Ta", 0.4112, 0.2935, 0.6405], ["O", 0.3305, 0.3003, 0.8042], ["O", 0.4907, 0.1444, 0.6076], ["Ta", 0.6736, 0.6815, 0.8466], ["O", 0.4257, 0.2062, 0.0022], ["O", 0.1272, 0.8664, 0.8197], ["Ta", 0.6074, 0.6151, 0.5516], ["O", 0.5226, 0.0581, 0.8341], ["O", 0.5901, 0.8854, 0.6348], ["O", 0.853, 0.3919, 0.855], ["O", 0.1152, 0.0291, 0.3198], ["O", 0.2846, 0.6494, 0.0458], ["O", 0.2783, 0.3282, 0.1243], ["Ta", 0.2489, 0.485, 0.803], ["O", 0.7096, 0.1862, 0.8101], ["Ta", 0.371, 0.2107, 0.2041], ["Ta", 0.0178, 0.6347, 0.4744], ["O", 0.3023, 0.4471, 0.649], ["O", 0.0113, 0.6774, 0.0754], ["O", 0.7985, 0.9457, 0.5363], ["O", 0.1789, 0.5528, 0.4724], ["N", 0.6074, 0.3441, 0.9382], ["O", 0.5563, 0.8826, 0.9713], ["Ta", 0.5527, 0.9399, 0.1228], ["Ta", 0.2957, 0.8061, 0.034], ["O", 0.5961, 0.9932, 0.4261], ["Al", 0.4943, 0.4579, 0.2338], ["Ta", 0.1223, 0.0424, 0.1585], ["Ta", 0.8104, 0.043, 0.1231], ["O", 0.4221, 0.3614, 0.492], ["O", 0.4879, 0.3083, 0.2402], ["Ta", 0.0029, 0.5811, 0.2007], ["N", 0.3462, 0.9864, 0.4672], ["O", 0.9439, 0.4367, 0.1343], ["Ta", 0.8389, 0.427, 0.4836], ["Ta", 0.9489, 0.4555, 0.7411], ["Ta", 0.2362, 0.9766, 0.7712], ["Ta", 0.2633, 0.2507, 0.9582], ["O", 0.3424, 0.8773, 0.8933], ["O", 0.9233, 0.5223, 0.3705], ["O", 0.3882, 0.9382, 0.6951], ["O", 0.9117, 0.8351, 0.7335], ["O", 0.2298, 0.4293, 0.9585], ["O", 0.8215, 0.651, 0.175], ["O", 0.967, 0.4992, 0.5735], ["O", 0.6817, 0.9819, 0.2226], ["O", 0.7857, 0.8052, 0.3336], ["N", 0.8633, 0.053, 0.2982], ["O", 0.456, 0.0646, 0.1857], ["O", 0.8574, 0.2845, 0.4058], ["O", 0.2378, 0.1078, 0.8646], ["Ta", 0.2242, 0.1036, 0.4795], ["Ta", 0.9713, 0.1614, 0.3593], ["O", 0.0982, 0.7287, 0.598], ["Ta", 0.483, 0.9949, 0.5484], ["O", 0.6962, 0.849, 0.8033], ["O", 0.6485, 0.5161, 0.8088], ["O", 0.0992, 0.4068, 0.7683], ["O", 0.6185, 0.7101, 0.4286], ["O", 0.9574, 0.6097, 0.7817], ["O", 0.8221, 0.3725, 0.6462], ["O", 0.1625, 0.8888, 0.0981], ["O", 0.8862, 0.7253, 0.5328], ["O", 0.0546, 0.1599, 0.4944], ["O", 0.3993, 0.8562, 0.1349], ["O", 0.387, 0.5205, 0.3309], ["O", 0.1814, 0.6321, 0.8018], ["O", 0.513, 0.7294, 0.8056], ["O", 0.5954, 0.6287, 0.992], ["Ta", 0.7544, 0.9538, 0.3792], ["Ta", 0.3386, 0.5092, 0.484], ["O", 0.9867, 0.0578, 0.0764], ["O", 0.6153, 0.5405, 0.2426], ["O", 0.4047, 0.5205, 0.8482], ["N", 0.6591, 0.0698, 0.0394], ["Ta", 0.5255, 0.4952, 0.9482], ["O", 0.6004, 0.7871, 0.1869], ["Ta", 0.6817, 0.6822, 0.2671], ["Ta", 0.5867, 0.1666, 0.9337], ["O", 0.2456, 0.1216, 0.0969], ["Al", 0.2733, 0.4963, 0.0925], ["N", 0.6839, 0.4838, 0.4819], ["O", 0.4387, 0.6079, 0.5611], ["O", 0.8045, 0.6958, 0.9344], ["O", 0.1765, 0.0189, 0.635], ["Ta", 0.0527, 0.7417, 0.749], ["O", 0.0357, 0.6924, 0.327], ["O", 0.0915, 0.2596, 0.9802], ["Ta", 0.778, 0.8243, 0.6443], ["Ta", 0.9708, 0.2816, 0.095], ["O", 0.2755, 0.2146, 0.5799]]}, "run_times": ["r²SCAN and HSE06 on the channel's crystal in our DFT code (8 atoms): 8 s on 16 vCPUs (Intel Xeon).", "melt, quench and vibrations of the glass with PET-MAD, 6 runs (102 atoms): 1,990 to 2,367 s each on 4 vCPUs (AMD EPYC).", "r²SCAN relaxation of the glass in our DFT code, 6 runs (102 atoms): 331 to 698 s each on 16 vCPUs (Intel Xeon).", "levels of the glass in our DFT code, once with HSE06 and twice with dielectric-dependent PBE0, 6 runs (102 atoms): 320 to 874 s each on 16 vCPUs (Intel Xeon).", "melt and quench of the insulator on the channel with PET-MAD, 10 runs (278 atoms): 558 to 1,229 s each on 16 vCPUs (AMD EPYC, Intel Xeon).", "r²SCAN relaxation of the stack in our DFT code, 10 runs (374 atoms): 232 to 810 s each on 16 vCPUs (Intel Xeon)."]}